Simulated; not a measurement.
{"formula": "FeCoSb6", "space_group": "C2/m", "property": "altermagnetism and spin splitting", "method": {"name": "r²SCAN", "program": "dft", "known_error": "Its classing of a given order agreed with a second analysis for all 137 antiferromagnets in our tests, so it is as sure as the calculated order and structure."}, "notes": ["In the calculated order, spins are opposed in all of the Fe–Fe pairs at 4.56 Å and in none at 6.41 Å. The real crystal's pattern can be another.", "The values leave out spin–orbit coupling.", "The remaining notes are on the crystal's structure and ground state.", "r²SCAN puts the magnetic metals Cr, Fe and Co too low in energy beside many of their compounds, so one that has been made can seem unstable, most of all where that element is among its competing phases.", "r²SCAN can give a metal moments that are too large, or that the real one lacks, and can choose the wrong order."], "caution": "Some of these results are doubtful; see the notes after them.", "values": {"is_altermagnet": false, "largest_spin_moment_within_a_sphere_μB": 1.53, "best_other_order_less_best_altermagnet_meV_per_magnetic_atom": -1.1}, "structure": {"cell": {"a": 12.82, "b": 9.114, "c": 9.111, "beta": 134.62}, "sites": [["Fe", "4e", 0.25, 0.25, 0], ["Co", "4f", 0.25, 0.25, 0.5], ["Sb", "4i", 0.1592, 0, 0.8191], ["Sb", "4i", 0.1689, 0, 0.5119], ["Sb", "8j", 0.0017, 0.3418, 0.3375], ["Sb", "8j", 0.1581, 0.1641, 0.1604]], "relaxed_in": "r²SCAN", "starting_structure": "a calculated one from the Alexandria database"}, "ground_state": {"method": "r²SCAN", "program": "dft", "energy_above_hull_meV_per_atom": 26, "magnetic_order": "antiferromagnetic"}, "notes_on_the_results": {"notes": ["It isn't an altermagnet, since a translation takes one spin's atoms to the other's, which makes the two spins' bands the same at every k-point. Of the orders that were searched, the best altermagnet lies within 4 meV per Fe of it, which is too close to rank. That compares the best order of each sort on the structure and k-points of the search's rougher runs, and so leaves out what each gains by relaxing.", "The remaining notes are on the crystal's structure and ground state.", "The ground state's bands, in r²SCAN, touch or overlap only slightly, and that functional can close a real gap."]}}